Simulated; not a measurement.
{"formula": "ZrTi2", "space_group": "Cmcm", "property": "orbital make-up of the electronic states", "method": {"name": "r²SCAN, with Löwdin's projections of the states", "program": "our DFT code", "known_error": "In our tests on 61 crystals, our DFT code and VASP agreed within 0.05 eV on a centre and 1 point on a share nine times in ten, but another choice of orbitals often changes a share by 10 to 60% of itself, and typically moves a centre by 0.1 eV, or by 0.3 for an early metal's d and 0.7 for a metal's p."}, "notes": ["Our DFT code projects the states on free atoms' orbitals, made orthogonal by Löwdin's method, and our own script averages over energy, so counts and shares are approximate.", "A shell's centre is the mean energy of the middle 80% of its filled states, over all its element's atoms, and its marks are the means around their 10% and 90% points. Its count includes its share of the bonds, so a formally empty shell has one too.", "Energies are from the Fermi level, and states are counted down to −17 eV. A shell may have gaps between its marks, so its centre is a mean and needn't be a level. Weight in a distant band can pull a mark far out, and the centre too.", "Densities of states are of both spins, and are converged to about 5%, except beside narrow peaks and in dips. Those at the Fermi level are averaged over about 0.1 eV, so beside a steep edge they take in its tail.", "The rest of the states lies in shells that aren't named, such as most elements' outer s, or in no orbital, as between the atoms. Most metals' empty p shells aren't projected on, so their neighbours' counts and shares take in part of that weight."], "caution": "The crystal's structure or ground state is in some doubt; see the notes after the results.", "values": {"filled_shells": {"Zr 4d": {"electrons_per_atom": 3.3, "centre_eV": -1.62, "lower_mark_eV": -2.9, "upper_mark_eV": -0.5}, "Ti 3d": {"electrons_per_atom": 2.9, "centre_eV": -1.35, "lower_mark_eV": -2.6, "upper_mark_eV": -0.4}}, "states_at_the_fermi_level_per_eV_per_atom": 1.13, "mean_states_per_eV_per_atom_in_ranges_from_the_fermi_level": {"−1.5 to 0 eV": 1.22, "−0.3 to 0 eV": 0.71, "0 to 0.3 eV": 1.41, "0 to 1.5 eV": 1.81}, "shares_at_the_fermi_level_percent": {"Ti 3d": 68, "Zr 4d": 23, "the rest": 9}, "states_at_the_fermi_level_per_eV_per_atom_of_its_element": {"Zr 4d": 0.79, "Ti 3d": 1.14}}, "structure": {"cell": {"a": 3.069, "b": 15.861, "c": 4.768}, "sites": [["Zr", "4c", 0, 0.062, 0.25], ["Ti", "4c", 0, 0.3811, 0.25], ["Ti", "4c", 0, 0.7283, 0.25]], "relaxed_in": "r²SCAN", "starting_structure": "a calculated one from the Open Quantum Materials Database"}, "ground_state": {"method": "r²SCAN", "program": "our DFT code", "energy_above_hull_meV_per_atom": 50, "magnetic_order": "none"}, "notes_on_the_results": {"notes": ["Within 1.5 eV of the Fermi level the density of states, per eV and atom and averaged over about 0.1 eV, is highest (2.25) at +0.80 eV. Within 1.5 eV of the Fermi level it is lowest (0.60) at −0.25 eV.", "The remaining notes are on the crystal's structure and ground state.", "Another structure of this formula, one from the Materials Project in space group P6/mmm, lies 17 meV per atom below the crystal."]}, "run_times": {"this_property": ["Our DFT code, r²SCAN single point with density of states (6 atoms, 1,152 k-points, 6,776-point k-mesh for the density of states): 28 s on 16 vCPUs (AMD EPYC)."]}}